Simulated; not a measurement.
{"formula": "InGa3O6", "space_group": "Cm", "property": "surface energy and band edges", "of": {"face": "(1 0 -1)", "terminations": ["O, with GaO at 0.50 Å beneath it as cut", "O, with O at 0.54 Å and O at 0.87 Å beneath it as cut"]}, "method": {"name": "r²SCAN on a slab", "program": "dft"}, "notes": ["The cut breaks 5.6 In–O (2.12 to 2.18 Å) and 2.8 Ga–O (1.95 Å) bonds per nm², for the two new faces together.", "The slab's two sides differ, so its energy and stress are their means, and any pair of numbers is in the order of the terminations.", "The slab is bare and stoichiometric. A learned potential (PET-OMat) chose its cut.", "The remaining notes are on the crystal's structure and ground state.", "The gap of an oxide of Zn, Cd, In or tetravalent Sn in r²SCAN is often half the real one."], "caution": "Some of these results are doubtful; see the notes after them.", "values": {"mean_surface_energy_J_per_m2": null, "ionisation_energy_eV": null, "electron_affinity_eV": null}, "structure": {"cell": {"a": 11.506, "b": 3.174, "c": 6.763, "beta": 109.02}, "sites": [["In", "2a", 0, 0, 0], ["Ga", "2a", 0.2506, 0, 0.656], ["Ga", "2a", 0.4943, 0, 0.5226], ["Ga", "2a", 0.7876, 0, 0.2452], ["O", "2a", 0.3602, 0, 0.9164], ["O", "2a", 0.3065, 0, 0.4133], ["O", "2a", 0.6669, 0, 0.5822], ["O", "2a", 0.6329, 0, 0.074], ["O", "2a", 0.9572, 0, 0.291], ["O", "2a", 0.9924, 0, 0.6826]], "relaxed_in": "r²SCAN", "starting_structure": "a calculated one from the Alexandria database", "slab": {"atoms": 60, "thickness_A": 19.6, "surface_cell": {"a": 3.17, "b": 11.29, "gamma": 90.0}}}, "ground_state": {"method": "r²SCAN", "program": "dft", "energy_above_hull_meV_per_atom": 96, "magnetic_order": "none"}, "notes_on_the_results": {"notes": ["As cut, the slab has an electric field inside, from a polar cut or from charge that passes between its sides, and it wasn't relaxed. Another termination of this face needn't have one. Such a field tilts a slab's levels, and makes its energy depend on its thickness. So its figures are unreliable, and none is given as a value.", "The remaining notes are on the crystal's structure and ground state.", "The crystal's relaxation moved far from the starting structure."], "on_the_method": {"known_error": "None applies, since it gives no value."}}, "run_times": {"this_property": ["The learned potential PET-OMat, first guess at the structure, which DFT may not use (10 atoms): 10 s on 4 vCPUs (Intel Xeon).", "The learned potential PET-OMat, screening and relaxations of candidate slabs, 6 runs (at most 128 atoms): from 89 s (1 face) to 5.6 min (13 faces) on 16 vCPUs (Intel Xeon), summing to 15 min.", "r²SCAN single point, 24 runs: from 16 s (20 atoms, 72 k-points) to 6.3 min (120 atoms, 40 k-points, cell with vacuum) on 16 vCPUs (AMD EPYC), summing to 40 min.", "r²SCAN single point, 8 runs: from 13 s (10 atoms, 112 k-points) to 3.2 min (10 atoms, 1,800 k-points) on 4 vCPUs, summing to 5.4 min.", "r²SCAN single point with band energies, 2 runs (10 atoms, bands at 1 k-point): 7 s (96 k-points) and 8 s (60 k-points) on 4 vCPUs (AMD EPYC).", "HSE06 single point with band energies (10 atoms, 96 k-points, bands at 3 k-points): 16 s on 16 vCPUs (AMD EPYC).", "Together these used 15 vCPU-hours.", "These runs were for 8 cuts of its faces together."]}}